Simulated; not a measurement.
{"formula": "BiCoTeO6", "space_group": "P-31c", "property": "orbital make-up of the electronic states", "method": {"name": "r²SCAN+U (U = 2.3 eV on Co), with Löwdin's projections of the states", "program": "our DFT code", "known_error": "In our tests on eleven compounds of Cr to Ni, VASP's U, which acts on other orbitals than our DFT code's, gave the d states 1 to 9 points more of the valence edge, in one made the lowest empty state another band's, and moved the d states' centre up by up to 0.4 eV and the anion's p down by up to 0.6 in the five where those were compared, while another choice of orbitals often changes a share by 10 to 60% of itself."}, "notes": ["Our DFT code projects the states on free atoms' orbitals, made orthogonal by Löwdin's method, and our own script averages over energy, so counts and shares are approximate.", "A shell's centre is the mean energy of the middle 80% of its filled states, over all its element's atoms, and its marks are the means around their 10% and 90% points. Its count includes its share of the bonds, so a formally empty shell has one too.", "What a shell has below the lowest energy that is counted, as in the 2s bands of N, O and F, is left out, so its count can be short.", "Energies are from the valence-band top, and states are counted down to −12 eV, or −17 for Bi 6s and Te 5s. A shell may have gaps between its marks, so its centre is a mean and needn't be a level. Weight in a distant band can pull a mark far out, and the centre too.", "The U lowers the filled states of the shell that it acts on and raises the empty ones, so these figures depend on its size.", "The shares of the highest filled and the lowest empty state are means over any states that are degenerate with them. Those within 0.3 eV can differ, since a flatter band nearby can outweigh that state.", "The rest of the states lies in shells that aren't named, such as most elements' outer s, or in no orbital, as between the atoms. Most metals' empty p shells aren't projected on, so their neighbours' counts and shares take in part of that weight.", "These states are calculated without spin–orbit coupling, which would split Bi 6p and Te 5p.", "The remaining notes are on the crystal's structure and ground state.", "In a compound of low-spin Fe, Co or Ni without moments, the gap in r²SCAN+U can be too wide as well as too narrow.", "With spin–orbit coupling a gap in r²SCAN+U is usually too narrow, so it needn't be nearer the real one than the gap without."], "structure": {"cell": {"a": 5.06, "c": 10.075}, "sites": [["Bi", "2b", 0, 0, 0], ["Co", "2c", "1/3", "2/3", 0.25], ["Te", "2d", "2/3", "1/3", 0.25], ["O", "12i", 0.0029, 0.3726, 0.1442]], "relaxed_in": "r²SCAN+U (U = 2.3 eV on Co)", "starting_structure": "a calculated one from the Alexandria database"}, "values": {"filled_shells": {"Bi 6s": {"electrons_per_atom": 1.8, "centre_eV": -8.17, "lower_mark_eV": -10.7, "upper_mark_eV": -0.7}, "Bi 6p": {"electrons_per_atom": 1.2, "centre_eV": -4.39, "lower_mark_eV": -6.8, "upper_mark_eV": -2.0}, "Co 3d": {"electrons_per_atom": 7.1, "centre_eV": -2.22, "lower_mark_eV": -4.8, "upper_mark_eV": -0.5}, "Te 5s": {"electrons_per_atom": 0.7, "centre_eV": -9.86, "lower_mark_eV": -10.9, "upper_mark_eV": -6.7}, "Te 5p": {"electrons_per_atom": 1.2, "centre_eV": -5.87, "lower_mark_eV": -6.6, "upper_mark_eV": -3.2}, "O 2p": {"electrons_per_atom": 5.0, "centre_eV": -3.22, "lower_mark_eV": -6.6, "upper_mark_eV": -0.9}}, "shares_within_0.3_eV_of_the_valence_band_top_percent": {"O 2p": 57, "Co 3d": 27, "Bi 6s": 12, "the rest": 3}, "shares_within_0.3_eV_of_the_conduction_band_bottom_percent": {"Co 3d": 53, "O 2p": 17, "Bi 6p": 15, "Te 5s": 4, "Te 5p": 2, "the rest": 10}, "shares_of_the_highest_filled_state_percent": {"O 2p": 76, "Bi 6s": 19, "Te 5p": 1, "the rest": 3}, "shares_of_the_lowest_empty_state_percent": {"Co 3d": 44, "Bi 6p": 23, "O 2p": 14, "Te 5s": 6, "Te 5p": 1, "the rest": 11}}, "ground_state": {"method": "r²SCAN+U", "program": "our DFT code", "energy_above_hull_meV_per_atom": 0, "magnetic_order": "none"}, "run_times": {"this_property": ["Our DFT code, r²SCAN+U single point with density of states (18 atoms, 108 k-points, 1,014-point k-mesh for the density of states): 21 s on 16 vCPUs (AMD EPYC)."]}}